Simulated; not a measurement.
{"material": "amorphous Ge₁₇Se₇₄Te₉", "nominal_atomic_percent": {"Ge": 17.0, "Se": 74.0, "Te": 9.0}, "how_its_cells_were_made": "A learned potential (a NEP) cooled 6 melts of about 100 atoms (starting temperature 1200 K) at 0.7 K/ps, under 0.3 GPa, and another, PET-MAD, annealed them. VASP, in r²SCAN+rVV10 without spin, then relaxed each glass's atoms and volume at 0 K. The melts were cooled under a load, which was chosen to bring six trial glasses near their measured densities. So fast a quench leaves more disorder than a real glass has, and the composition may really crystallise or unmix.", "cell": "Number 1 of 6. One cell's values scatter about the glass's.", "atoms_in_the_cell": {"Ge": 17, "Se": 74, "Te": 9}, "structure": {"method": "A learned potential's quench, last relaxed in r²SCAN+rVV10 by our DFT code.", "cubic_cell_side_angstrom": 14.646, "positions_angstrom": {"Ge": [[12.29, 9.97, 9.87], [2.5, 8.17, 13.88], [5.09, 6.07, 0.36], [8.81, 5.03, 13.5], [12.17, 1.31, 3.55], [9.79, 0.65, 9.1], [13.76, 9.35, 6.71], [10.03, 2.65, 11.25], [1.64, 5.6, 9.45], [1.12, 2.37, 4.0], [4.25, 2.5, 3.96], [11.8, 14.31, 5.99], [1.02, 6.94, 6.26], [11.74, 8.45, 3.97], [4.86, 11.21, 8.3], [12.63, 12.02, 14.54], [0.07, 9.47, 1.39]], "Se": [[6.94, 8.99, 9.89], [1.26, 9.25, 5.65], [14.57, 1.66, 8.25], [7.69, 3.93, 7.13], [14.16, 10.7, 8.64], [4.7, 0.0, 10.5], [6.59, 13.87, 14.12], [8.27, 11.33, 5.1], [13.62, 7.06, 7.54], [14.3, 4.06, 4.81], [10.88, 10.37, 14.64], [4.64, 13.14, 6.9], [12.23, 10.42, 5.17], [6.45, 9.91, 4.84], [9.48, 10.97, 3.06], [7.32, 4.95, 11.66], [7.42, 0.84, 8.88], [13.67, 1.43, 13.34], [7.42, 4.12, 4.82], [11.59, 6.35, 5.13], [0.83, 2.07, 0.07], [14.29, 4.6, 8.9], [14.24, 11.79, 1.59], [10.4, 13.44, 7.73], [6.33, 7.06, 2.1], [10.67, 2.87, 8.96], [14.41, 0.64, 3.1], [5.65, 3.77, 0.11], [13.99, 13.42, 6.29], [11.39, 13.97, 0.23], [11.1, 13.82, 3.77], [13.66, 12.04, 12.38], [7.9, 3.86, 0.74], [3.23, 4.58, 10.93], [2.63, 13.5, 10.51], [2.74, 6.07, 0.33], [10.43, 0.31, 11.39], [7.64, 12.63, 1.21], [5.17, 4.64, 4.45], [7.7, 10.5, 12.56], [9.48, 8.62, 3.09], [11.67, 4.61, 1.8], [0.78, 5.99, 4.1], [6.02, 1.16, 3.1], [13.96, 2.95, 11.58], [4.72, 3.61, 9.41], [12.9, 8.03, 1.91], [10.45, 9.36, 8.5], [12.4, 8.01, 11.18], [3.27, 8.18, 11.62], [3.41, 9.94, 0.56], [0.98, 1.78, 10.33], [11.68, 11.93, 11.13], [1.23, 7.75, 10.48], [8.56, 5.97, 7.89], [2.8, 5.83, 7.34], [5.86, 7.54, 13.2], [2.19, 9.29, 2.49], [11.87, 2.05, 5.8], [7.49, 8.0, 5.84], [3.32, 11.27, 10.15], [4.01, 1.5, 8.73], [14.11, 13.93, 8.54], [10.19, 5.55, 3.39], [0.18, 8.61, 13.82], [2.63, 3.19, 2.37], [7.23, 11.11, 8.69], [2.76, 1.48, 5.51], [10.93, 4.14, 12.84], [10.95, 2.39, 1.83], [9.62, 7.22, 14.01], [7.67, 2.63, 11.56], [2.77, 13.63, 1.78], [4.09, 9.13, 7.55]], "Te": [[7.53, 8.54, 0.22], [6.15, 7.41, 7.96], [2.84, 1.53, 13.29], [2.75, 13.45, 13.82], [4.95, 13.5, 3.01], [5.47, 11.94, 12.86], [9.81, 8.18, 10.73], [7.13, 13.69, 6.98], [9.38, 12.34, 13.89]]}}, "density": {"method": "The volume that VASP's r²SCAN+rVV10 gave after the learned potential's quench.", "known_error": "It was about 4% under the measured density in 32 chalcogenide glasses and films.", "g_per_cm3": 4.35}, "thermal_conductivity": {"method": "Calculated by the harmonic theory of Allen and Feldman, in r²SCAN+rVV10 without spin, by our plane-wave PAW DFT code. That relaxed the cell's atoms again at its volume, to 0.003 eV/Å, and found its force constants by perturbation theory, at 300 eV and Γ. They were interpolated to 4×4×4 wavevectors, with the long-ranged forces of the Born charges. A mode's diffusivity sums its couplings to the others by the heat flux, and we gave that sum's delta function a Gaussian's standard deviation of 0.37 meV, which is four spacings of the lower half of the modes. The modes have Bose–Einstein statistics, and the structure is frozen at every temperature. Anharmonicity, the long free paths of sound waves, any electrons' heat and a film's interfaces are left out.", "known_error": "It usually reads low, and it failed its check on changes. For about 35 chalcogenide glasses and films at room temperature, it gave a median of about 0.75 of the measured value, and 0.6 to 1.15 for eight in ten. Most bulk selenides read about 0.7, as did Ge₂Sb₂Te₅, the best-measured film, while one laboratory's films and two Te-rich glasses mostly read high. It followed the changes among bulk Ge–Ga–Se glasses, but among like tellurides it did worse than assuming none. Other temperatures are unchecked, and many such glasses soften or crystallise below 600 K.", "at_300_k_w_per_m_k": 0.127, "along_x_y_and_z_at_300_k_w_per_m_k": [0.125, 0.127, 0.129], "by_temperature_w_per_m_k": {"100 K": 0.116, "150 K": 0.122, "200 K": 0.125, "250 K": 0.126, "300 K": 0.127, "400 K": 0.128, "500 K": 0.128, "600 K": 0.129}}, "dielectric_response": {"method": "Perturbation theory in r²SCAN+rVV10 by our DFT code, on one shifted k-point, with the ions' part from the harmonic modes at Γ. One soft mode can dominate that part in a cell.", "known_error": "These weren't checked against measurements, and defect levels in a quenched cell's gap can inflate them. In 99 chalcogenide cells the electronic constant was a median 6% above that of a method in VASP, and the static one 9%. In this cell, the program warned that the k-points may be too few for this response.", "electronic_dielectric_constant": 7.88, "static_dielectric_constant": 12.6, "mean_born_charges_e": {"Ge": 2.4, "Se": -0.73, "Te": 1.46}}, "run_times": ["r²SCAN+rVV10 relaxation, perturbation theory with a field and Allen–Feldman sums in our DFT code (100 atoms): 1,081 s on 16 vCPUs (AMD EPYC)."]}